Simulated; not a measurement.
{"formula": "Na2Mn2S3", "space_group": "C2/c", "property": "orbital make-up of the electronic states", "method": {"name": "r²SCAN, with Löwdin's projections of the states", "program": "our DFT code", "known_error": "In our tests on 61 crystals, our DFT code and VASP agreed within 0.05 eV on a centre and 1 point on a share nine times in ten, but another choice of orbitals often changes a share by 10 to 60% of itself, and typically moves a centre by 0.1 eV, or by 0.3 for an early metal's d and 0.7 for a metal's p."}, "notes": ["Our DFT code projects the states on free atoms' orbitals, made orthogonal by Löwdin's method, and our own script averages over energy, so counts and shares are approximate.", "A shell's centre is the mean energy of the middle 80% of its filled states, over all its element's atoms, and its marks are the means around their 10% and 90% points. Its count includes its share of the bonds, so a formally empty shell has one too.", "Energies are from the valence-band top, and states are counted down to −12 eV, or −17 for S 3p. A shell may have gaps between its marks, so its centre is a mean and needn't be a level. Weight in a distant band can pull a mark far out, and the centre too.", "The shares of the highest filled and the lowest empty state are means over any states that are degenerate with them. Those within 0.3 eV can differ, since a flatter band nearby can outweigh that state.", "The rest of the states lies in shells that aren't named, such as most elements' outer s, or in no orbital, as between the atoms. Most metals' empty p shells aren't projected on, so their neighbours' counts and shares take in part of that weight.", "The remaining notes are on the crystal's structure and ground state.", "A non-collinear magnetic order, of which none was calculated, may be lower.", "r²SCAN can choose the wrong magnetic order, or give one to a crystal that really has none."], "caution": "The crystal's structure or ground state is in some doubt; see the notes after the results.", "structure": {"cell": {"a": 14.79, "b": 13.172, "c": 6.804, "beta": 116.92}, "sites": [["Na", "4e", 0, 0.07, 0.25], ["Na", "4e", 0, 0.7824, 0.25], ["Na", "8f", 0.1002, 0.4144, 0.6293], ["Mn", "8f", 0.1878, 0.2386, 0.2627], ["Mn", "8f", 0.2121, 0.0758, 0.7937], ["S", "8f", 0.1129, 0.3841, 0.0494], ["S", "8f", 0.136, 0.2179, 0.5513], ["S", "8f", 0.1496, 0.0757, 0.0707]], "relaxed_in": "r²SCAN", "starting_structure": "a calculated one from the Materials Project"}, "values": {"filled_shells": {"Mn 3d": {"electrons_per_atom": 5.4, "centre_eV": -2.34, "lower_mark_eV": -3.9, "upper_mark_eV": -0.5}, "S 3p": {"electrons_per_atom": 5.2, "centre_eV": -2.57, "lower_mark_eV": -4.2, "upper_mark_eV": -0.6}}, "shares_within_0.3_eV_of_the_valence_band_top_percent": {"S 3p": 56, "Mn 3d": 40, "the rest": 4}, "shares_within_0.3_eV_of_the_conduction_band_bottom_percent": {"Mn 3d": 77, "S 3p": 4, "the rest": 19}, "shares_of_the_highest_filled_state_percent": {"S 3p": 59, "Mn 3d": 38, "the rest": 3}, "shares_of_the_lowest_empty_state_percent": {"Mn 3d": 71, "S 3p": 3, "the rest": 26}}, "ground_state": {"method": "r²SCAN", "program": "our DFT code", "energy_above_hull_meV_per_atom": 0, "magnetic_order": "antiferromagnetic"}, "notes_on_the_results": {"notes": ["The remaining notes are on the crystal's structure and ground state.", "Without a U, the gap in r²SCAN of a compound with moments on an open d shell can be several times too narrow."]}, "run_times": {"this_property": ["Our DFT code, r²SCAN single point with density of states (56 atoms, 36 k-points, 200-point k-mesh for the density of states, spin-polarised): 5.9 min on 16 vCPUs (AMD EPYC)."]}}